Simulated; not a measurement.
{"series": "Hf0.5Zr0.5O2 with n Ce on cation sites, in a cell of 32 formula units, as a (111) film at +2% strain", "what_changes": "the number n", "about": "These values are gathered from the members' own records, and the series may have further members that aren't given here. A pair of members is compared in the methods that have both. The methods disagree on it if two put it in opposite orders, each by more than any stated margin, and it's otherwise too close to tell if one is within that margin. Signs are counted likewise. A percentage is null where the mean size is within the margin. Agreement between methods doesn't show that they're right.", "quantities": [{"quantity": "the monoclinic (P2₁/c) phase's energy over that of the polar phase in the film's named orientation, in meV per formula unit"}, {"quantity": "the tetragonal (P4₂/nmc) phase's energy over that of the polar phase in the film's named orientation, in meV per formula unit"}, {"quantity": "the best-oriented polar phase's energy over that of the polar phase in the film's named orientation, in meV per formula unit"}, {"quantity": "the polar phase's gap, in eV", "methods_and_checks": ["DFT, from structures that the learned potential PET-MAD proposed. Each semilocal functional has its own relaxations, and any other method is a single point on those of r²SCAN+rVV10. A film is a bulk cell, strained from its own composition's stress-free polar phase. The gap counts a defect's level. The nearest checks against measurements follow. The HSE06 gap, against a film of Hf0.5Zr0.5O2: 6% too high on 1 value (mark 10%). This met our marks."], "agreement": {"margin": 0.03, "all methods": {"on_each_pair's_order": {"agree": 3, "disagree": 0}}}}, {"quantity": "the barrier to uniform reversal by the tetragonal structure, in meV per formula unit"}, {"quantity": "the barrier to uniform reversal across the cation planes, in meV per formula unit"}, {"quantity": "the barrier on the lowest free path found, in meV per formula unit"}, {"quantity": "the polarisation that reverses by the tetragonal structure, in μC/cm²", "methods_and_checks": ["DFT, from structures that the learned potential PET-MAD proposed. Each semilocal functional has its own relaxations, and any other method is a single point on those of r²SCAN+rVV10. A film is a bulk cell, strained from its own composition's stress-free polar phase. The nearest checks against measurements follow, for r²SCAN+rVV10. The polarisation by the tetragonal route, against spontaneous ones inferred from Y-doped HfO2 films: 12% off on 3 values (mark 20%). This met our marks. That polarisation, against √3 times the remanent one of (111) HfO2 films with Ce, Y or Zr: 2.1 times as large on 5 values (mark 20%); the changes are 46% off; 2 of 2 go the right way. This missed our marks. A remanent value counts only the part of a film that is polar and switches."], "agreement": {"margin": 0.3, "all methods": {"on_each_pair's_order": {"agree": 3, "disagree": 0}}}}, {"quantity": "the polarisation that reverses across the cation planes, in μC/cm²", "methods_and_checks": ["DFT, from structures that the learned potential PET-MAD proposed. Each semilocal functional has its own relaxations, and any other method is a single point on those of r²SCAN+rVV10. A film is a bulk cell, strained from its own composition's stress-free polar phase. The nearest checks against measurements follow, for r²SCAN+rVV10. The polarisation by the tetragonal route, against spontaneous ones inferred from Y-doped HfO2 films: 12% off on 3 values (mark 20%). This met our marks. That polarisation, against √3 times the remanent one of (111) HfO2 films with Ce, Y or Zr: 2.1 times as large on 5 values (mark 20%); the changes are 46% off; 2 of 2 go the right way. This missed our marks. A remanent value counts only the part of a film that is polar and switches."], "agreement": {"margin": 0.3, "all methods": {"on_each_pair's_order": {"agree": 3, "disagree": 0}}}}]}